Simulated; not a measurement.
{"property": "capture of carriers at a defect's level", "host": "wurtzite AlN", "formula": "AlN", "space_group": "P6_3mc", "defect": "Y on a site of Al", "symbol": "Y_Al", "level": "(+1/0)", "series": ["Capture at the levels of Y_Al in wurtzite AlN", "Capture at the (+1/0) level of Y_Al in wurtzite AlN, alone and with a neighbouring defect", "Capture at the (+1/0) level of defects on a site of Al in wurtzite AlN", "Capture at the (+1/0) level of Y on a cation's site, in several hosts"], "method": "Every value is calculated by DFT, and not measured, in our plane-wave PAW DFT code. Each is under its method's name: the screened hybrid HSE06; DD-r²SCAN, which is r²SCAN with a share of 1/ε∞ = 0.236 of unscreened exact exchange; the middle-range hybrid HISS; or plain r²SCAN, whose gap is too narrow. The cell has 160 sites, on r²SCAN's lattice, with one mean-value k-point and smooth cutoffs centred on 480 eV (HSE06 and HISS) and 510 eV (DD-r²SCAN and r²SCAN). Each charge's start came from a search of many sites, shapes and spins in r²SCAN and HSE06, on an earlier build. HSE06 relaxed those starts. To find two states that a downhill path joins, one charge's structure is then given the other charge and relaxed. Each method relaxed both states at those spins, and followed each along the line through the minima, with closed shells kept unpolarised. Lower electronic states were searched for at both minima's structures, and not at the other points. The points take a looser SCF tolerance than the default, which moved a test's energy by under 0.2 meV. Where the carrier leaves its orbital on the defect, the difference of the two curves is extended as a straight line. Levels have Kumagai and Oba's correction (Phys. Rev. B 89, 195205), and count from that method's own band edges. The ions beyond the cell are added, as a second vibration that a point charge displaces, to the relaxation energies, Huang–Rhys factors, light, barriers and cross-sections. Cross-sections follow Alkauskas, Yan and Van de Walle (Phys. Rev. B 90, 075202), on each method's anharmonic curves. All take HSE06's electron–phonon coupling with the bands within 26 meV of the edge, uncorrected for the cell's charge, and a point charge's Sommerfeld factor at HSE06's harmonic mean mass. That analysis is by our own code. There is no spin–orbit coupling, dispersion term, vibrational entropy or narrowing of the gap by vibrations.", "lab_check": {"result": "This kind missed most of the marks that were set before it was compared with measurements. Only its levels passed. The figures are HSE06's, mostly for Si, Ge and GaN, and no gate oxide or silicon nitride was checked.", "levels": "Passed in HSE06 and DD-r²SCAN, and missed in the other two. 55 of 57 were found, and missed by 0.13 eV on average (10% of the gap), and by up to 0.67. DD-r²SCAN's missed by 0.13, HISS's by 0.18 and r²SCAN's by 0.28. Differences within a host missed by 0.14 eV, which is 90% of their mean size, though those over 0.2 eV had the right sign in 93% of pairs. The only three in oxides (Ga₂O₃ and ZnO) were all about 0.4 eV too shallow (34 to 71% of their depth). HSE06's gaps of GaN and AlN are 8% too narrow, and the other hybrids' 5 to 16% too wide. Oxides' gaps may be further off.", "relaxation_energies": "Missed. 20 were too large by 0.17 eV on average (53% of the measured mean), as an offset and not a factor, and the other hybrids' were larger still. In GaN about 0.07 eV of that comes from how the measured ones are defined. Changes within a host were good to 28%, and those over 0.1 eV had the right sign in 96% of pairs. Ten phonon energies were 37% too low, largely as they leave out the ions beyond the cell.", "light": "Missed. All 16 energies were too low, by 0.45 eV on average (17%; DD-r²SCAN's missed by 12% and HISS's by 11%) and by up to 1.3 in ZnO, though changes over 0.2 eV within a host all had the right sign. Ten widths in GaN were within 11% on average, but their order was unreliable.", "cross_sections": "Missed badly. 30 of 44 got a value. The 16 that release under three times their relaxation energy were off by a median factor of 10, and by up to 10⁵. The other 14 were off by a median factor of about 6,000, and by up to 10¹⁰ or more, nearly all too low, as were all 7 at attractive centres.", "barriers": "Missed. The cross-sections' own had a value for only 11, which missed by 0.02 eV on average, or as much as their size. Of the 16 classical barriers on the curves, 8 were under 0.1 eV, and the rest were 0.12 to 2.3 eV. So a high barrier or a small cross-section here doesn't show that the real capture is slow."}, "known_error": "A random sample, of 69 levels of 25 defects, was repeated in HSE06 in a cell about twice as large, at one k-point. In gaps over 2 eV the levels moved by 0.3% of the gap on average, the relaxation energies by 1.5% of their mean and the barriers by 5% of theirs. In narrower gaps those were 1.3%, 7% and 27%, the last mostly in a few cases. Cross-sections typically moved under twofold, but at worst by over 10⁵ (in Ge). By the later, fuller set of those repeats, about one in nine distances between the minima, and one in seven Huang–Rhys factors, moved by 10% or more. Searching 26 crossings in all coordinates changed their barriers by about 20% of their mean, and lowered 5 by over 0.1 eV. In a small cell, VASP's HSE06 repeated 172 sums of the two relaxation energies to 0.3% of their mean in the wider gaps, and to 0.5% in the narrower. In one more it ended in another electronic state, and was 55% higher. A barrier that rests on an extended curve is rough. Searching 61 defects again, with three times the random moves, found a lower state at 7 of their 183 stable charges (4%).", "definitions": "Q is the mass-weighted distance along the straight line from the higher charge's minimum (x = 0) to the lower's (x = 1). A charge's relaxation energy is its energy at the other's structure above its own minimum. Its phonon energy is from the cell's curvature along Q about that minimum, and its Huang–Rhys factor counts the phonons in its relaxation. A barrier on the curves is the least classical energy at which the two states meet, with the carrier at its band's edge. Tunnelling or a crossing off the line can make a real activation energy far lower, and a repulsive centre's field adds to it. Marcus's is (released − λ)²/4λ, for the mean relaxation energy λ, where the two are within twofold. A capture is inverted if it releases more than the final charge's relaxation energy. Light's energies are vertical ones, between the level and that band's edge. They're given where they lie in the gap and both charges keep the carrier on the defect, and don't show that it glows. A width is at half height, for a Gaussian. It takes one vibration along the line for all those in the cell, and so is narrower than they would give wherever soft and stiff ones both take part. A cross-section is for direct capture by many phonons alone, into one final structure, and is the coefficient over √(3kT/m), with the density-of-states mass. It leaves out capture through excited or hydrogen-like states, other vibrations, Auger capture and light, so a real one can be far larger. The carrier is taken to be in its band, though many oxides trap holes by themselves. A host's atom between the sites, with an empty site beside it, has sometimes just swung aside by about 1 Å, with its bonds whole. A small v is a vacancy.", "notes_with_values_in_HSE06_unless_they_name_another_method": ["Some of these results are doubtful; see the notes after them."], "band_gap_eV": {"HSE06": 5.59, "DD-r²SCAN": 6.65, "HISS": 6.62, "r²SCAN": 4.91}, "level_above_valence_band_eV": {"HSE06": 0.11, "DD-r²SCAN": 0.61, "HISS": 0.49, "r²SCAN": -0.24}, "distance_between_the_minima_u½Å": {"HSE06": 1.77, "DD-r²SCAN": 1.76, "HISS": 1.74, "r²SCAN": 1.53}, "longest_move_of_an_atom_Å": {"HSE06": 0.17, "DD-r²SCAN": 0.16, "HISS": 0.16, "r²SCAN": 0.14}, "part_of_each_relaxation_energy_from_ions_beyond_the_cell_eV": 0.2, "states": [{"charge": 1, "net_spin_μB": 1, "structure_in_HSE06": "One Y lies on a 4-fold site of Al, with 5 N at 2.14 to 2.84 Å.", "relaxation_is_a_rough_one_from_an_extended_curve_in": "HSE06 and r²SCAN", "relaxation_energy_eV": {"HSE06": 0.64, "DD-r²SCAN": 0.77, "HISS": 0.86, "r²SCAN": 0.38}, "phonon_energy_meV": {"HSE06": 37, "DD-r²SCAN": 41, "HISS": 43, "r²SCAN": 27}, "Huang_Rhys_factor": {"HSE06": 14.0, "DD-r²SCAN": 16.0, "HISS": 17.0, "r²SCAN": 8.2}}, {"charge": 0, "net_spin_μB": 0, "structure_in_HSE06": "One Y lies on a 4-fold site of Al, with 5 N at 2.15 to 2.92 Å.", "relaxation_energy_eV": {"HSE06": 0.79, "DD-r²SCAN": 0.87, "HISS": 0.93, "r²SCAN": 0.55}, "phonon_energy_meV": {"HSE06": 40, "DD-r²SCAN": 44, "HISS": 46, "r²SCAN": 35}, "Huang_Rhys_factor": {"HSE06": 16.0, "DD-r²SCAN": 17.0, "HISS": 18.0, "r²SCAN": 12.0}}], "electron_capture": {"reaction": "Y_Al(+1) + e⁻ → Y_Al(0)", "centre": "attractive", "energy_released_eV": {"HSE06": 5.48, "DD-r²SCAN": 6.04, "HISS": 6.13, "r²SCAN": 5.15}, "barrier_on_the_curves_eV": {"HSE06": "over 2.5", "DD-r²SCAN": "over 2.5", "HISS": "over 2.5", "r²SCAN": "over 2.5"}, "Marcus's_barrier_eV": {"HSE06": "over 2.5", "DD-r²SCAN": "over 2.5", "HISS": "over 2.5", "r²SCAN": "over 2.5"}, "emitted_light_eV": {"HSE06": 4.69, "DD-r²SCAN": 5.16, "HISS": 5.2, "r²SCAN": 4.6}, "its_width_at_0_K_eV": {"HSE06": 0.51, "DD-r²SCAN": 0.53, "HISS": 0.55, "r²SCAN": 0.46}, "doubts_on_the_cross_section": "In HSE06 the capture releases over three times its relaxation energy, where one vibration gives far too little, and other routes usually take over. An attractive centre often captures much faster through its hydrogen-like states.", "direct_multiphonon_cross_section_at_300_K_cm²": {"HSE06": "under 1e-24", "DD-r²SCAN": "under 1e-24", "HISS": "under 1e-24", "r²SCAN": "under 1e-24"}, "in_HSE06": {"coupling_eV_per_u½Å": 0.011, "coupling_taken_at": "Y_Al(+1)", "Sommerfeld_factor_at_300_K": 11.0}}, "hole_capture": {"reaction": "Y_Al(0) + h⁺ → Y_Al(+1)", "centre": "neutral", "energy_released_eV": {"HSE06": 0.11, "DD-r²SCAN": 0.61, "HISS": 0.49, "r²SCAN": -0.24}, "barrier_on_the_curves_eV": {"DD-r²SCAN": 0.01, "HISS": 0.04}, "Marcus's_barrier_eV": {"HSE06": 0.13, "DD-r²SCAN": 0.01, "HISS": 0.05, "r²SCAN": 0.27}, "absorbed_light_that_frees_the_carrier_eV": {"HSE06": 0.9, "DD-r²SCAN": 1.49, "HISS": 1.42, "r²SCAN": 0.3}, "direct_multiphonon_cross_section_at_300_K_cm²": {"HSE06": 1.7e-17, "DD-r²SCAN": 1.4e-15, "HISS": 3.5e-16, "r²SCAN": 9.5e-21}, "its_range_among_the_hybrids_in_decades": 1.9, "in_HSE06": {"coupling_eV_per_u½Å": 0.014, "coupling_taken_at": "Y_Al(+1)", "Sommerfeld_factor_at_300_K": 1.0, "coefficient_at_300_K_cm³_per_s": 1.6e-10, "cross_section_cm²": {"150 K": 4.9e-18, "450 K": 3.5e-17}, "its_activation_energy_near_300_K_eV": 0.05}}, "agreement_between_methods": {"the_level_lies": {"in the gap's lower half": "HSE06, DD-r²SCAN and HISS", "outside the gap": "r²SCAN"}, "the_lower_barrier_on_the_curves_is": {"the hole's": "HSE06, DD-r²SCAN, HISS and r²SCAN"}, "the_electron's_capture_is": {"inverted": "HSE06, DD-r²SCAN, HISS and r²SCAN"}, "the_hole's_capture_is": {"not inverted": "HSE06, DD-r²SCAN, HISS and r²SCAN"}, "range_of_λ_among_the_hybrids_as_percent_of_its_mean": 23}, "atoms_in_HSE06": {"orbital_that_takes_the_carrier": "By Löwdin's projections at x = 0.5 and one k-point, which can make like atoms differ, it has 51% on N4 (mostly p), 9% on Y1 (mostly d), 7% on N7 (mostly p) and 6% on N8 (mostly p), and 5% on the half of the atoms that is furthest from the defect.", "bonds_and_near_distances_that_change_most_Å_from_+1_to_0": ["Al1–N4 1.961 → 1.865", "N5–Y1 2.840 → 2.919", "N4–Al3 1.918 → 1.850", "Al2–N4 1.914 → 1.848", "N4–Y1 2.207 → 2.152", "Al2–N6 1.869 → 1.903"], "columns": "atom | place at x = 0, in Å from the defect's middle | move to x = 1, in Å | moments at x = 0 and 1, in μB | Bader charges likewise", "nearest_atoms": ["Y1 | 0.00 0.00 0.00 | 0.09 -0.05 0.06 | 0.08 0.00 | 2.00 1.99", "N1 | 1.84 0.95 -0.53 | 0.03 0.03 -0.02 | 0.02 0.00 | -2.32 -2.35", "N2 | 0.10 -2.07 -0.53 | -0.01 -0.05 -0.02 | 0.02 0.00 | -2.32 -2.35", "N3 | 0.08 -0.04 2.19 | 0.00 0.00 0.07 | 0.00 0.00 | -2.35 -2.37", "N4 | -1.84 1.06 -0.60 | 0.14 -0.08 0.05 | 0.58 0.00 | -1.83 -2.35", "N5 | 0.08 -0.04 -2.84 | 0.01 -0.01 -0.02 | 0.01 0.00 | -2.46 -2.47", "Al1 | -1.54 0.89 -2.53 | 0.01 0.00 0.13 | 0.02 0.00 | 2.48 2.48", "Al2 | -3.16 -0.09 0.17 | 0.07 0.06 -0.04 | 0.02 0.00 | 2.48 2.48", "Al3 | -1.51 2.79 0.17 | -0.01 -0.09 -0.04 | 0.02 0.00 | 2.48 2.48", "N6 | -3.00 -1.84 -0.46 | -0.01 0.00 0.00 | 0.00 0.00 | -2.48 -2.48", "N7 | -4.61 0.86 -0.47 | -0.01 -0.01 0.01 | 0.07 0.00 | -2.43 -2.48", "N8 | -3.06 3.58 -0.47 | 0.00 0.01 0.01 | 0.06 0.00 | -2.44 -2.48"]}, "curves_in_HSE06": {"columns": "x | Q in u½Å | the cell's energy in eV above its own minimum, of Y_Al(+1) | of Y_Al(0). Brackets mark a point that the curve leaves out, as one charge's electrons are changing their state there or before it, and a dash one that wasn't obtained.", "points": ["-2.27 | -4.02 | 2.587 | 5.647", "-1.65 | -2.93 | 1.393 | 3.841", "-1.08 | -1.91 | 0.600 | 2.430", "-0.54 | -0.95 | 0.147 | 1.358", "0.00 | 0.00 | 0.000 | 0.588", "0.25 | 0.44 | 0.031 | 0.334", "0.50 | 0.88 | 0.119 | 0.150", "0.75 | 1.33 | 0.253 | 0.038", "1.00 | 1.77 | (0.366) | 0.000", "1.48 | 2.62 | (0.514) | 0.144", "1.98 | 3.51 | (0.964) | 0.604", "2.49 | 4.41 | (1.746) | 1.404", "3.02 | 5.35 | (2.924) | 2.603"]}, "host_crystal": {"primitive_cell_Å": ["3.1071 0.0000 0.0000", "-1.5536 2.6908 0.0000", "0.0000 0.0000 4.9789"], "supercell_matrix": [[-4, 0, 0], [1, -2, 2], [2, 5, 0]], "nearest_image_Å": 12.4, "means_over_directions_in_r²SCAN": {"optical_permittivity": 4.24, "static_permittivity": 8.23, "mean_longitudinal_optical_phonon_meV": 113}, "masses_of_one_band_and_valley_in_HSE06": {"electron": {"density_of_states": 0.3, "harmonic_mean": 0.3}, "hole": {"density_of_states": 1.6, "harmonic_mean": 0.64}}}, "notes_on_the_results": {"notes_with_values_in_HSE06_unless_they_name_another_method": ["In r²SCAN the level lies outside the gap, so one of the two charges would give up its carrier to a band."]}, "run_times": ["HSE06 relaxation and search for lower electronic states in our DFT code, 3 runs (160 atoms): 15 to 19 s each on one H100.", "HSE06 in our DFT code: both charges' relaxations, the points of both curves, and the searches for lower electronic states (160 atoms): 126 s on one H100.", "HSE06 relaxation of the perfect supercell, and band edges in the primitive cell, in our DFT code (160 atoms): 16 s on one H200.", "HSE06 electron–phonon couplings with the band edges in our DFT code (160 atoms): 81 s on one H100.", "DD-r²SCAN in our DFT code: both charges' relaxations, the points of both curves, and the searches for lower electronic states (160 atoms): 167 s on one H100.", "DD-r²SCAN relaxation of the perfect supercell, and band edges in the primitive cell, in our DFT code (160 atoms): 17 s on one H200.", "HISS in our DFT code: both charges' relaxations, the points of both curves, and the searches for lower electronic states (160 atoms): 3,389 s on 32 vCPUs (AMD EPYC 9755).", "HISS relaxation of the perfect supercell, and band edges in the primitive cell, in our DFT code (160 atoms): 34 s on one H200.", "r²SCAN in our DFT code: both charges' relaxations, the points of both curves, and the searches for lower electronic states (160 atoms): 597 s on 32 vCPUs (AMD EPYC 9755).", "r²SCAN relaxation of the perfect supercell, and band edges in the primitive cell, in our DFT code (160 atoms): 12 s on one H200."]}